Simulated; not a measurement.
{"material": "amorphous SiO₂/largely crystalline HfO₂ with an oxide layer of 75% Ti and 25% Pr", "family": "dipole layers between amorphous silica and largely crystalline hafnia", "design": {"dopant": "Ti", "codopant": "Pr", "share": 25}, "added_cations_1e14_per_cm2": {"Pr": 1.81, "Ti": 5.44}, "method": "Learned potentials made this structure. NEP89 quenched the two films, and PET-MAD relaxed them, and then, with every mass set to 25 u, melted the middle of the stack at 5000 K, held it at 3200 K for 4.5 ps, cooled it to 1400 K in 9 ps and then to 100 K, and relaxed it. r²SCAN in our DFT code at 500 eV (PAW, Γ point, dipole correction) then relaxed it for up to 12 steps, towards 0.12 eV/Å. Atoms tagged 0 stayed where the potentials put them, and those tagged 2 moved as one body. The undoped stacks' and crystalline oxides' values were calculated beforehand in our DFT code, with the same PAW files. A threshold shift is the vacuum step of a blank, which is the same stack with a layer of HfO₂, less this stack's. The learned potential is poor for open 4f shells, so it melted La in place of Pr, and only the DFT relaxation tells the two apart. There Pr is trivalent, with its 4f electrons held in the core, so their levels are left out of the gap.", "check_against_measurements": {"summary": "This method missed its check against measured shifts twice. At first, against the stack with no layer, only three of La, Al, Y, Mg and Sc had the right sign, where four were asked. The blank was brought in after that, and Ti, Ta, Sr and three lanthanides were tried, the last with Y standing in for them in the melt. Differences between layers were then 0.32 V off (root mean square), where 0.25 was allowed and predicting no change gives 0.44. Against the blank, ten of the 11 shifts were too negative, and two of the three measured as positive weren't reproduced. The most negative shift was about twice the largest reported for it, and for the four new elements with negative measured shifts, differences were no better than predicting none. So the check supports a large change's direction, and not its size. Most measured doses are unknown, and two values are inferred from abstracts. The other elements, and the gap, thickness and energy, are unchecked.", "properties": {"threshold shift": {"bar": "missed, with differences between layers 0.32 V off, where 0.25 was allowed and predicting no change gives 0.44, and two of three measured positive shifts not reproduced", "least_change_taken_as_resolved": "0.75 V"}}}, "limits": "There is no silicon channel, gate metal or fixed charge, and the layer was put at the interface by hand. The potentials have no explicit long-range electrostatics. PET-MAD's energies favour large dipoles more than r²SCAN's do, so it probably exaggerates differences between layers. The slab's free faces can set its gap. The melt's height is fixed by an assumed volume for each oxide, which the added thickness mostly repeats.", "caution": "Some of these results are doubtful; see the notes after them.", "zero_of_the_shifts": "The blank only adds HfO₂ to HfO₂, which should shift nothing, yet its vacuum step lies 0.26 ± 0.05 V from that of the stack with no layer, for an unknown cause. So the zero of these shifts is unsure by about that much, and those from the blank were mostly more negative than the measured ones. This layer's mean shift is negative from the blank and positive from the stack with no layer, so the calculation doesn't show which way it moves a threshold.", "cells": 127, "threshold_shift_V": {"mean": -0.144, "standard_error": 0.068}, "added_thickness_angstrom": {"mean": 2.545, "standard_error": 0.023}, "slab_gap_r2SCAN_plus_HSE06_opening_eV": {"mean": 4.311, "standard_error": 0.038}, "energy_per_cation_from_crystalline_oxide_eV": {"mean": -0.035, "standard_error": 0.03}, "single_cells_shifts_V": [0.57, 0.28, -0.3, -1.18, -0.04, 0.4, 0.27, -0.46, 0.31, -0.27, -0.91, 0.63, 0.5, 0.59, 2.07, -0.04, -0.1, 2.08, -0.83, -1.03, 0.35, -1.46, -1.01, -0.57, 0.12, -0.41, -0.45, -0.52, -0.05, -0.05, -0.87, -0.66, 0.15, 0.29, -0.06, 0.48, 1.08, 0.92, -2.14, 0.41, 0.14, 0.12, -0.89, -0.75, -0.15, 0.32, 1.21, 0.7, 0.54, -0.76, -0.27, -0.99, -0.02, 0.43, -1.06, -1.19, -0.47, 0.55, -0.54, 0.08, 0.29, 0.51, -0.46, -0.76, -0.16, -0.56, 0.05, -0.58, 0.42, -0.48, -0.18, 0.54, 0.54, -0.8, -1.0, -0.13, -0.71, -0.36, -0.83, -1.15, 0.95, -0.32, 1.0, -0.08, -0.26, -0.3, 0.44, -0.65, -0.08, -0.03, 0.14, 0.61, -0.46, 0.33, -0.29, -1.34, -1.54, 0.06, -0.77, -0.93, -0.22, -0.15, 0.04, 0.35, 0.18, 0.02, -0.1, -0.58, -2.53, -0.04, -1.5, -0.57, -1.25, 1.56, 1.64, -0.38, -0.13, -0.96, 0.24, 1.01, 0.15, 0.71, -1.48, -0.37, -0.89, 1.1, 0.11], "report": "Means over 127 cells, each ± its standard error. Learned potentials melted, quenched and relaxed them, and r²SCAN relaxed their middles further.\nLeft out: 1 because the gap was under 0.2 eV.\nThreshold shift from the blank: −0.14 ± 0.07 V. Single cells scatter by 0.76 V, with quartiles of −0.62, −0.10 and +0.33 V.\nThat is a dipole of −0.05 ± 0.02 D for each added cation, counted positive where the hafnia's side is positive.\nFrom the stack with no layer, the shift would be +0.12 ± 0.07 V. The check against measurements didn't settle which zero is better. The two zeros give opposite signs here.\nFormal ionic charges on the same atoms, with no electronic screening, would give −0.49 ± 0.31 V from the blank.\nIn 4 of the cells, HSE06 at fixed atoms moves the shift by −0.02 ± 0.02 V. That isn't included.\nNo measured shift was compared for Pr.\nMeasured with Ti alone, in other stacks: about +0.25 V for 1 nm of its oxide (Maeng et al., Applied Physics Letters 96, 082905, 2010).\nPr: effective coordination number 5.5, with Pr–O bonds of 2.42 Å. Of its oxygens, 38% also bind Si and 53% Hf. Its depths have a standard deviation of 1.7 Å.\nTi: effective coordination number 4.4, with Ti–O bonds of 1.87 Å. Of its oxygens, 33% also bind Si and 56% Hf. Its depths have a standard deviation of 1.9 Å.\nAgainst the stack with no layer, Si–O–Si bridges change by −2.0 ± 0.2 a cell, and oxygens on just one Si by +4.1 ± 0.3. Against the blank, whose HfO₂ itself opens about two bridges, they change by +0.1 ± 0.2 and −0.0 ± 0.3.\nThickness added to the stack with no layer: +2.54 ± 0.02 Å. The melt was held 2.51 Å taller, by an assumed 34.5 Å³ for each added cation with its oxygen, so this thickness mostly repeats an input.\nGap of the whole slab: 4.31 ± 0.04 eV, against 5.09 in the blank. It is r²SCAN's mean of 3.05 eV, plus the 1.26 eV that HSE06 adds in 4 of the cells.\nIn r²SCAN the highest filled state lies 95% on O, with 40% in the two unmelted outer layers. In r²SCAN the lowest empty state lies 75% on Ti, 21% on O, with 1% in the two unmelted outer layers. A state's shares are as our DFT code divides it among the atoms, and another division would give other shares.\nEnergy to take in a cation from Pr₂O₃ (space group 206, relaxed in r²SCAN in VASP) and TiO₂ (space group 136, relaxed in r²SCAN in VASP): −0.03 ± 0.03 eV. It includes what the fast quench leaves in the glass.\nThe learned potential is poor for open 4f shells, so it melted La in place of Pr, and only the DFT relaxation tells the two apart. There Pr is trivalent, with its 4f electrons held in the core, so their levels are left out of the gap.\nr²SCAN's root mean square force on the melted atoms was 0.18 eV/Å before it relaxed them. The largest force left in a cell has a median of 0.10 eV/Å, and is at most 1.06.", "notes_on_the_results": {"known_limit": "Where our DFT code holds a lanthanide's 4f shell in the core, it uses pslibrary's PAW files with an added f projector. That projector was set by agreement with VASP, so a repeat in VASP isn't wholly independent. "}, "run_times": ["melt and quench of 2 cells with the learned potential PET-MAD, 64 runs (167 atoms): 2,218 to 6,392 s each on 4 vCPUs (AMD EPYC, Intel Xeon).", "r²SCAN relaxation in our DFT code, 128 runs (167 atoms): 130 to 1,013 s each on 16 vCPUs (AMD EPYC, Intel Xeon).", "HSE06 single point in our DFT code, 4 runs (167 atoms): 500 to 757 s each on 16 vCPUs (AMD EPYC)."]}